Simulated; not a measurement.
{"formula": "Li2B6O9F2", "space_group": "Cc", "property": "point defect", "of": {"defect": "F vacancy", "site": ["F", "4a", 0.2654, 0.3597, 0.1516]}, "method": {"name": "r²SCAN supercell at one k-point, searched from several starting structures in PBEsol, corrected for its size, and set against HSE06's band edges", "program": "VASP 6.6.1, with our DFT code for the band edges and the permittivity, and pydefect 0.10.1 for the correction", "known_error": "Seven anion vacancies' levels were 0.6 eV from measured ones on average; formation energies were 0.5 eV off for Schottky and Frenkel pairs, nearly all in halides, and a like calculation of neutral oxygen vacancies was 0.8 eV off."}, "notes": ["The remaining notes are on the crystal's structure and ground state.", "The gap in r²SCAN is typically 20 to 30% too narrow, by our tests."], "caution": "Some of these results are doubtful; see the notes after them.", "structure": {"cell": {"a": 4.817, "b": 16.19, "c": 10.027, "beta": 91.91}, "sites": [["Li", "4a", 0, 0.036, 0], ["Li", "4a", 0.0807, 0.2545, 0.17], ["B", "4a", -0.007, 0.0951, 0.707], ["B", "4a", 0.039, 0.3683, 0.6027], ["B", "4a", 0.2295, 0.2573, 0.4608], ["B", "4a", 0.245, 0.4663, 0.765], ["B", "4a", 0.3429, 0.1634, 0.8754], ["B", "4a", 0.4835, 0.148, 0.3419], ["O", "4a", 0.0235, 0.269, 0.3651], ["O", "4a", 0.1549, 0.4178, 0.868], ["O", "4a", 0.1813, 0.153, 0.7664], ["O", "4a", 0.192, 0.4442, 0.6355], ["O", "4a", 0.2514, 0.3057, 0.5701], ["O", "4a", 0.342, 0.1174, 0.9892], ["O", "4a", 0.3822, 0.1636, 0.2157], ["O", "4a", 0.3951, 0.4656, 0.3027], ["O", "4a", 0.4248, 0.1974, 0.4483], ["F", "4a", 0.1241, 0.054, 0.6004], ["F", "4a", 0.2654, 0.3597, 0.1516]], "relaxed_in": "r²SCAN", "starting_structure": "a calculated one from the Materials Project"}, "values": {"host_band_gap_eV": 8.12, "stable_charges": [1, 0, -1], "further_charges_may_be_stable": true, "transition_levels": [{"charges": "+1/0", "above_valence_band_eV": 5.89, "below_conduction_band_eV": 2.23}, {"charges": "0/-1", "above_valence_band_eV": 7.14, "below_conduction_band_eV": 0.98}], "formation_energy_with_fermi_level_at_valence_band_top_eV": {"+1": -3.57, "0": 2.32, "-1": 9.46}, "formation_energy_with_fermi_level_in_mid_gap_eV": 0.49, "growth_for_these_energies": {"favours_the_defect": "most", "chemical_potentials_from_elements_at_0_K_eV": {"F": -4.27}, "in_equilibrium_with": ["solid LiF from the Materials Project", "solid B₆O from the Materials Project", "solid LiB₃O₅ from the Materials Project"]}, "opposite_growth": {"chemical_potentials_from_elements_at_0_K_eV": {"F": -2.69}, "in_equilibrium_with": ["O₂ gas at 1000 K and 1 bar", "solid LiB₆O₉F from the Materials Project", "solid Li₂B₃O₄F₃ from the Materials Project"], "adds_to_formation_energy_eV": 1.58}, "unpaired_electrons": {"+1": 0, "0": 1, "-1": 0}, "capture_of_a_carrier": {"charge_before": 0, "captures": "hole", "zero_phonon_line_eV": 5.89, "relaxation_energy_eV": 3.02, "mean_phonon_energy_meV": 93, "huang_rhys_factor": null, "classical_barrier_to_nonradiative_capture_eV": 0.68, "emission_peak_if_radiative_eV": 2.86, "emission_width_at_300_K_eV": 1.28}}, "ground_state": {"method": "r²SCAN", "program": "our DFT code", "energy_above_hull_meV_per_atom": 0, "magnetic_order": "none"}, "notes_on_the_results": {"notes": ["Charges from +1 to −1 were calculated, in a supercell of 114 atoms whose images lie 10.9 Å apart. There, at one mean-value k-point, away from Γ, VASP relaxed six defect structures with PBEsol, and then, with r²SCAN, the best at each charge that the defect held. A relaxation stops, often at its first step in the second functional, once it is predicted to gain under 4 meV more in the first or 8 meV in the second, and that gain is counted. One that runs out of steps may have up to 50 meV left. The size correction (after Kumagai and Oba) uses a static permittivity of 4.5 to 4.9 by axis. Of two sites it is on the one that is lowest at a charge of +1, by 0.16 eV in PBEsol. Its other charges were started only there, and on another site its levels may differ.", "Aligned by the mean electrostatic potential, HSE06's valence-band top lies 0.85 eV below r²SCAN's, and its conduction-band bottom 0.34 eV above r²SCAN's, whose gap is 6.93 eV with the supercell's settings. Unless it is said below, a deep level stays put while those edges move, so its depth changes by that edge's shift.", "At a charge of +1, its nearest B (at first 1.42 Å away) moves about 0.5 Å outwards. At a charge of 0, with one unpaired electron and 58% of the atoms' spin on two B, one B atom nearby moves 1.2 Å away from the site, and then has 1 F at 1.40 Å and 2 O at 1.41 to 1.44 Å, while one other B atom moves 0.7 Å towards the site. At a charge of −1, its nearest B (at first 1.42 Å away) moves about 0.25 Å inwards.", "At a charge of 0 the defect can capture a hole from the valence-band top, which frees 5.89 eV. The atoms then move, by 6.1 amu^½ Å in mass-weighted distance, and give 3.02 eV to phonons, so the emission peaks at 2.86 eV. Of that relaxation, 0.33 eV is the correction for the cell's size, mostly for the ions' polarisation beyond it. The motion and its forces are only those within the cell. By the forces that set off that motion, the phonons' mean energy is 93 meV, and so the Huang–Rhys factor is 33. That makes the band 1.25 eV wide at half its height in the cold, and 1.28 eV at 300 K. The two states' parabolas cross 0.68 eV up, which is the classical barrier to capture without light. Any error in HSE06's gap passes into these energies. Stiff modes rule the phonons' mean energy, and far softer ones the atoms' motion, so that Huang–Rhys factor can't be trusted. The hole is taken from its band's edge, though by this method it first traps itself in this crystal, by 1.26 eV, which would lower the zero-phonon line by as much. In our tests in GaN, this method's emission peaks were 0.15 to 0.9 eV too low.", "With the Fermi level at the conduction-band bottom, O on F's site and a distant vacancy of O together cost 4.2 eV less, so there this vacancy may turn into such a pair.", "F₂ and O₂ are taken as no richer than at 1000 K and 1 bar, and all else is at 0 K. With the Fermi level less than 3.57 eV above the valence-band top its energy is below zero, so it would form until it had pushed the Fermi level back.", "By this method, the last electron at a charge of −1 is bound hardly more deeply, if at all, than one that traps itself in the perfect crystal, which gains perhaps 1.62 eV with its self-interaction avoided. So it may belong or pass to the host, and that charge may not be stable. Only the nearest neighbours are listed, so longer bonds may be left out. HSE06 often makes so wide a gap too narrow, by a few tenths of an eV or, in the widest, by over 2 eV, so levels may lie further from one edge or both than is given, and one just inside the true gap may be missed. The edges' error also passes into the formation energies of charged states, and of those with a shallow or localised carrier."]}, "run_times": {"this_property": ["Our DFT code, r²SCAN single point (38 atoms, 30 k-points): 26 s on 4 vCPUs (Intel Xeon).", "Our DFT code, HSE06 single point with band energies (38 atoms, 20 k-points, bands at 1 k-point): 94 s on 16 vCPUs (AMD EPYC).", "Our DFT code, r²SCAN single point with band energies (38 atoms, 48 k-points, bands at 4 k-points): 9 s on 16 vCPUs (AMD EPYC).", "Our DFT code, r²SCAN DFPT Γ-point phonons, permittivity and Born charges with their ground state (38 atoms, 30 k-points, further k-points of its own for the field's response): 99 s on 16 vCPUs (AMD EPYC).", "pydefect, finite-size charge corrections, 7 runs: 2 to 3 s each on 4 vCPUs, summing to 15 s.", "Its runs, timed or not, include those on the perfect crystal, and any on an element, but not those behind its hull of competing phases."]}}